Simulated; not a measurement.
{"material": "amorphous SiO₂/largely crystalline HfO₂ with an oxide layer of 75% Y and 25% Sr", "family": "dipole layers between amorphous silica and largely crystalline hafnia", "design": {"dopant": "Sr", "codopant": "Y", "share": 75}, "added_cations_1e14_per_cm2": {"Sr": 1.81, "Y": 5.44}, "method": "Learned potentials made this structure. NEP89 quenched the two films, and PET-MAD relaxed them, and then, with every mass set to 25 u, melted the middle of the stack at 5000 K, held it at 3200 K for 4.5 ps, cooled it to 1400 K in 9 ps and then to 100 K, and relaxed it. r²SCAN at 500 eV (PAW, Γ point, dipole correction) then relaxed it for up to 12 steps, towards 0.12 eV/Å. Atoms tagged 0 stayed where the potentials put them, and those tagged 2 moved as one body. The undoped stacks' and crystalline oxides' values were calculated beforehand in the DFT code, with the same PAW files. A threshold shift is the vacuum step of a blank, which is the same stack with a layer of HfO₂, less this stack's.", "check_against_measurements": "This method missed its check: for six elements, differences between mean shifts were 0.32 V off, where 0.25 was allowed and predicting no change gives 0.44. That supports a large change's direction, and not its size. The other quantities are unchecked. Measured with Sr alone, in other stacks: the most negative of five caps of unknown dose (Kirsch et al., Applied Physics Letters, 2008), whose shifts were 0.25 to 0.6 V in size (Sivasubramani et al., VLSI Symposium 2007). Measured with Y alone, in other stacks: −0.14 V for 0.1 nm of its oxide, and −0.22 V for 0.7 nm (Zheng et al., IEEE Transactions on Electron Devices, 2022).", "limits": "There is no silicon channel, gate metal or fixed charge, and the layer was put at the interface by hand. The potentials have no explicit long-range electrostatics. PET-MAD's energies favour large dipoles more than r²SCAN's do, so it probably exaggerates differences between layers. The slab's free faces can set its gap. The melt's height is fixed by an assumed volume for each oxide, which the added thickness mostly repeats.", "note": "This is one small glass. Its step scatters from glass to glass by 0.6 to 1.2 V, depending on the layer, so only the mean of many is a prediction. A state's shares are as the DFT code divides it among the atoms, and another division would give other shares.", "zero_of_the_shifts": "The blank only adds HfO₂ to HfO₂, which should shift nothing, yet its vacuum step lies 0.26 ± 0.05 V from that of the stack with no layer, for an unknown cause. So the zero of these shifts is unsure by about that much, and those from the blank were mostly more negative than the measured ones.", "threshold_shift_of_all_cells_V": {"mean": -0.587, "standard_error": 0.08, "cells": 128, "mean_from_the_stack_with_no_layer": -0.322}, "r2SCAN": {"vacuum_step_hafnia_less_silica_eV": -0.957, "slab_gap_eV": 3.915, "highest_filled_state_shares": {"O": 0.95, "Si": 0.0, "Hf": 0.04, "Sr": 0.0, "Y": 0.02}, "lowest_empty_state_shares": {"O": 0.49, "Si": 0.01, "Hf": 0.32, "Sr": 0.04, "Y": 0.14}, "threshold_shift_V": -0.904, "largest_force_left_eV_per_angstrom": 0.06, "dopants": {"Sr": {"effective_coordination_number": 5.27, "oxygen_bond_angstrom": 2.567, "share_of_its_oxygens_on_Si": 0.45, "share_of_its_oxygens_on_Hf": 0.64}, "Y": {"effective_coordination_number": 5.31, "oxygen_bond_angstrom": 2.253, "share_of_its_oxygens_on_Si": 0.35, "share_of_its_oxygens_on_Hf": 0.81}}, "Si_O_Si_bridges": 43, "oxygens_on_one_Si": 10, "O_O_bonds": 0}, "structure_from_the_learned_potentials": {"cell_angstrom": [10.5, 10.5, 29.0], "elements": "O O O O Si O Si O O O O O Si O O Si Si Si O Si Si O O O Si O Si O O Si O O O Si O O O O O Si Si O O Si O O O O O Si Si O O O O O O Si Si O Si O O O Si Si O O Si O O Si O Hf Hf O O O O O O O O O O O O Hf O O Hf Hf O O O Hf Hf O O Hf O Hf Hf O Hf Hf Hf Hf O O Hf O Hf O O O O O O O O O O Hf O O O O Hf Hf Hf Hf O O O O Hf O Hf O O Hf O O Sr O Y O O O O Y O Y Y O Sr O O Y Y O O", "tags": "0100111100100001010001101111000100100000111011001000101111110001101011012121122222111221122212221112111211211122221211112111212221121222222121111111111111111111111", "positions_angstrom": [[7.958, 3.794, 7.754], [6.301, 8.942, 10.185], [5.118, 6.359, 5.454], [9.864, 5.05, 6.203], [2.952, 9.586, 9.703], [0.667, 3.175, 9.851], [3.396, 4.291, 11.015], [5.664, 8.65, 14.934], [9.252, 0.925, 7.906], [0.346, 1.408, 5.773], [4.433, 3.24, 11.679], [6.62, 9.999, 7.768], [1.799, 3.466, 8.717], [5.679, 4.941, 7.543], [5.818, 0.955, 5.595], [0.916, 7.168, 14.573], [1.825, 1.175, 6.45], [6.399, 8.502, 13.474], [1.164, 7.209, 6.661], [4.845, 2.131, 6.146], [5.746, 4.946, 5.91], [6.353, 3.432, 9.844], [5.617, 1.012, 10.859], [1.703, 10.051, 6.456], [0.625, 3.416, 11.449], [5.331, 7.727, 12.512], [1.34, 8.305, 11.652], [6.775, 2.684, 12.474], [5.318, 7.782, 7.784], [0.31, 5.913, 7.235], [3.46, 8.271, 6.109], [1.991, 4.218, 11.828], [8.858, 8.914, 8.935], [5.643, 9.071, 8.717], [2.432, 0.504, 10.348], [2.117, 8.838, 8.534], [7.311, 4.863, 5.446], [4.976, 3.59, 5.394], [1.847, 2.175, 7.738], [2.095, 8.552, 6.936], [9.473, 7.484, 9.599], [0.161, 8.34, 15.416], [8.049, 0.409, 10.445], [9.296, 1.217, 6.276], [10.233, 2.606, 17.994], [3.184, 3.857, 9.463], [4.357, 10.012, 9.035], [9.771, 6.56, 8.26], [0.366, 7.784, 10.475], [6.4, 3.652, 8.227], [5.002, 7.804, 6.184], [8.697, 2.614, 5.7], [2.816, 8.546, 10.968], [8.28, 0.032, 5.727], [0.0, 0.299, 9.959], [8.539, 6.77, 10.674], [0.855, 9.799, 12.163], [9.088, 10.488, 9.217], [6.661, 10.287, 11.033], [2.274, 6.961, 15.454], [6.719, 10.214, 6.131], [3.318, 1.574, 5.872], [5.481, 2.404, 7.656], [9.798, 3.992, 12.081], [1.009, 0.533, 11.117], [8.514, 4.124, 6.258], [0.719, 1.852, 12.03], [6.064, 8.851, 5.506], [5.848, 2.596, 11.159], [7.809, 7.752, 13.798], [1.253, 4.799, 7.968], [5.036, 6.152, 12.391], [6.471, 2.504, 21.782], [3.723, 5.919, 19.53], [7.935, 2.502, 23.175], [2.497, 2.455, 17.835], [7.962, 1.034, 18.807], [1.217, 6.004, 21.786], [1.218, 9.509, 21.782], [1.22, 2.508, 21.792], [9.193, 9.518, 21.585], [3.982, 7.758, 23.541], [10.24, 0.704, 19.963], [4.879, 9.056, 17.801], [2.417, 5.898, 17.924], [6.788, 4.25, 23.604], [3.945, 9.519, 21.586], [8.878, 9.648, 19.272], [1.387, 4.114, 16.221], [3.98, 4.256, 23.552], [5.358, 7.753, 22.076], [7.94, 6.001, 23.174], [5.396, 4.762, 15.978], [1.543, 7.757, 23.594], [9.196, 2.505, 21.593], [5.352, 0.755, 22.074], [6.308, 4.347, 17.931], [7.764, 3.184, 17.024], [10.325, 7.95, 19.413], [0.102, 0.757, 22.077], [5.101, 0.705, 19.931], [6.009, 3.968, 14.039], [3.719, 9.476, 19.444], [6.793, 7.752, 23.6], [1.223, 4.188, 18.257], [8.791, 1.449, 16.706], [7.94, 9.506, 23.171], [3.904, 2.366, 19.458], [9.832, 10.209, 17.43], [2.65, 0.696, 19.722], [2.69, 6.004, 23.171], [6.467, 9.504, 21.786], [2.688, 2.506, 23.18], [9.228, 4.256, 23.548], [2.652, 4.151, 19.725], [1.536, 0.754, 23.603], [5.016, 2.718, 17.733], [7.562, 6.156, 17.788], [10.28, 5.996, 14.383], [7.867, 0.318, 15.352], [9.227, 0.754, 23.549], [10.352, 4.324, 19.941], [5.185, 4.297, 19.832], [8.96, 6.032, 19.361], [6.785, 0.755, 23.6], [7.915, 4.338, 14.382], [3.978, 0.757, 23.548], [1.539, 4.258, 23.606], [0.105, 7.757, 22.072], [6.353, 7.739, 18.474], [1.305, 7.596, 18.033], [0.104, 4.254, 22.08], [7.605, 9.072, 17.639], [9.195, 6.007, 21.588], [9.232, 7.758, 23.542], [3.947, 6.002, 21.588], [2.689, 9.509, 23.17], [3.945, 2.509, 21.594], [5.352, 4.251, 22.079], [7.813, 4.276, 19.483], [6.469, 6.0, 21.789], [8.944, 2.614, 19.569], [2.552, 7.683, 19.658], [4.878, 2.413, 14.756], [8.856, 1.786, 13.197], [5.012, 6.203, 17.934], [8.611, 8.794, 15.718], [6.77, 9.879, 12.615], [10.298, 5.815, 17.784], [2.189, 9.356, 17.797], [9.847, 2.277, 15.304], [9.692, 4.411, 15.809], [7.856, 7.803, 19.838], [8.615, 5.814, 12.64], [3.53, 3.405, 16.082], [4.036, 5.776, 11.169], [5.569, 0.368, 16.283], [1.379, 7.44, 12.999], [4.461, 5.571, 13.821], [4.37, 6.84, 15.743], [1.156, 0.747, 18.221], [5.071, 7.75, 20.037], [6.427, 5.33, 12.366]]}, "structure_after_r2SCAN": {"cell_angstrom": [10.5, 10.5, 29.0], "elements": "O O O O Si O Si O O O O O Si O O Si Si Si O Si Si O O O Si O Si O O Si O O O Si O O O O O Si Si O O Si O O O O O Si Si O O O O O O Si Si O Si O O O Si Si O O Si O O Si O Hf Hf O O O O O O O O O O O O Hf O O Hf Hf O O O Hf Hf O O Hf O Hf Hf O Hf Hf Hf Hf O O Hf O Hf O O O O O O O O O O Hf O O O O Hf Hf Hf Hf O O O O Hf O Hf O O Hf O O Sr O Y O O O O Y O Y Y O Sr O O Y Y O O", "tags": "0100111100100001010001101111000100100000111011001000101111110001101011012121122222111221122212221112111211211122221211112111212221121222222121111111111111111111111", "positions_angstrom": [[7.958, 3.794, 7.754], [6.315, 8.946, 10.167], [5.118, 6.359, 5.454], [9.864, 5.05, 6.203], [2.956, 9.588, 9.695], [0.685, 3.16, 9.846], [3.436, 4.311, 10.978], [5.845, 8.573, 14.836], [9.252, 0.925, 7.906], [0.346, 1.408, 5.773], [4.462, 3.256, 11.657], [6.62, 9.999, 7.768], [1.799, 3.466, 8.717], [5.679, 4.941, 7.543], [5.818, 0.955, 5.595], [1.04, 7.057, 14.516], [1.825, 1.175, 6.45], [6.542, 8.484, 13.367], [1.164, 7.209, 6.661], [4.845, 2.131, 6.146], [5.746, 4.946, 5.91], [6.359, 3.43, 9.825], [5.583, 1.005, 10.831], [1.703, 10.051, 6.456], [0.677, 3.414, 11.445], [5.461, 7.723, 12.408], [1.355, 8.322, 11.635], [6.853, 2.655, 12.377], [5.318, 7.782, 7.784], [0.31, 5.913, 7.235], [3.46, 8.271, 6.109], [2.029, 4.256, 11.788], [8.858, 8.914, 8.935], [5.643, 9.071, 8.717], [2.437, 0.507, 10.309], [2.117, 8.838, 8.534], [7.311, 4.863, 5.446], [4.976, 3.59, 5.394], [1.847, 2.175, 7.738], [2.095, 8.552, 6.936], [9.464, 7.484, 9.589], [0.312, 8.074, 15.59], [8.025, 0.448, 10.385], [9.296, 1.217, 6.276], [10.408, 2.525, 17.72], [3.197, 3.848, 9.437], [4.357, 10.012, 9.035], [9.771, 6.56, 8.26], [0.348, 7.773, 10.493], [6.4, 3.652, 8.227], [5.002, 7.804, 6.184], [8.697, 2.614, 5.7], [2.829, 8.55, 10.951], [8.28, 0.032, 5.727], [-0.035, 0.312, 9.975], [8.497, 6.769, 10.61], [0.868, 9.81, 12.147], [9.096, 10.492, 9.216], [6.65, 10.306, 10.992], [2.417, 6.9, 15.367], [6.719, 10.214, 6.131], [3.318, 1.574, 5.872], [5.481, 2.404, 7.656], [9.828, 3.959, 12.035], [1.041, 0.548, 11.114], [8.514, 4.124, 6.258], [0.816, 1.861, 12.026], [6.064, 8.851, 5.506], [5.858, 2.584, 11.127], [7.982, 7.773, 13.635], [1.253, 4.799, 7.968], [5.12, 6.155, 12.297], [6.677, 2.422, 21.517], [3.878, 5.832, 19.283], [8.142, 2.42, 22.91], [2.673, 2.361, 17.581], [8.148, 0.983, 18.573], [1.424, 5.923, 21.52], [1.425, 9.427, 21.517], [1.427, 2.426, 21.527], [9.4, 9.436, 21.319], [4.188, 7.676, 23.276], [10.436, 0.621, 19.695], [5.006, 8.866, 17.518], [2.655, 5.759, 17.614], [6.994, 4.168, 23.339], [4.152, 9.437, 21.32], [9.078, 9.575, 19.044], [1.528, 4.0, 15.947], [4.187, 4.174, 23.287], [5.564, 7.671, 21.81], [8.147, 5.92, 22.909], [5.548, 4.728, 15.811], [1.75, 7.675, 23.329], [9.403, 2.424, 21.328], [5.558, 0.673, 21.809], [6.48, 4.261, 17.729], [7.928, 3.12, 16.79], [10.461, 7.901, 18.938], [0.308, 0.676, 21.812], [5.288, 0.615, 19.642], [6.122, 3.978, 13.916], [3.85, 9.337, 19.166], [7.0, 7.671, 23.335], [1.407, 4.088, 18.001], [8.939, 1.378, 16.475], [8.147, 9.424, 22.906], [4.084, 2.255, 19.209], [9.968, 10.165, 17.146], [2.821, 0.582, 19.443], [2.897, 5.923, 22.906], [6.674, 9.422, 21.52], [2.895, 2.424, 22.914], [9.434, 4.175, 23.283], [2.831, 4.058, 19.478], [1.743, 0.673, 23.338], [5.199, 2.649, 17.503], [7.778, 6.134, 17.526], [10.404, 5.936, 14.218], [7.994, 0.228, 15.142], [9.434, 0.672, 23.284], [10.553, 4.24, 19.683], [5.378, 4.198, 19.601], [9.175, 5.977, 19.082], [6.991, 0.673, 23.335], [8.01, 4.382, 14.247], [4.185, 0.676, 23.283], [1.746, 4.177, 23.341], [0.312, 7.676, 21.807], [6.552, 7.658, 18.284], [1.484, 7.484, 17.569], [0.311, 4.172, 21.815], [7.716, 9.07, 17.468], [9.401, 5.926, 21.323], [9.439, 7.677, 23.276], [4.154, 5.921, 21.323], [2.896, 9.428, 22.904], [4.152, 2.428, 21.328], [5.559, 4.169, 21.814], [8.016, 4.225, 19.22], [6.676, 5.919, 21.524], [9.14, 2.551, 19.316], [2.701, 7.573, 19.326], [5.033, 2.383, 14.583], [8.877, 1.62, 13.026], [5.243, 6.103, 17.771], [8.742, 8.726, 15.618], [6.84, 9.903, 12.557], [10.499, 5.666, 17.515], [2.367, 9.274, 17.484], [9.952, 2.186, 15.037], [9.83, 4.299, 15.602], [8.052, 7.724, 19.638], [8.686, 5.787, 12.543], [3.665, 3.383, 15.867], [4.088, 5.792, 11.09], [5.721, 0.33, 16.164], [1.464, 7.498, 12.995], [4.55, 5.59, 13.725], [4.549, 6.828, 15.684], [1.334, 0.648, 17.927], [5.231, 7.686, 19.794], [6.493, 5.31, 12.231]]}, "run_times": ["melt and quench of 2 cells with the learned potential PET-MAD, 64 runs (163 atoms): 2,223 to 6,086 s each on 4 vCPUs (AMD EPYC, Intel Xeon).", "r²SCAN relaxation, 128 runs (163 atoms): 107 to 1,267 s each on 16 vCPUs (AMD EPYC, Intel Xeon).", "HSE06 single point, 4 runs (163 atoms): 440 to 743 s each on 16 vCPUs (AMD EPYC)."]}